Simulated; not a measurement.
{"formula": "ScCrN2", "space_group": "R-3m", "property": "surface energy and band edges", "of": {"face": "(1 0 -1 1)", "termination": "half a plane of Sc, with N at 0.64 Å beneath it as cut"}, "method": {"name": "r²SCAN on a slab, with HSE06 for the band edges that are marked so", "program": "dft", "known_error": "Magnets with a gap are untested, and on ten faces of other crystals ionisation energies were on average 0.8 eV too low in r²SCAN and 0.4 eV off in HSE06, and up to 1.7 and 1.1 too low."}, "notes": ["The slab was started in the crystal's magnetic order, and no other was tried at the face.", "The band edges are the crystal's own, and leave out the face's states in the gap.", "The moments are sizes, for each element's outermost atoms, however deep those lie. Each is within a sphere whose radius is about 0.4 of its atom's shortest bond, so a change in that bond at the face changes the value by that alone.", "The cut leaves half of one plane on each side, and a face that ends in a whole plane can have very different values.", "The slab's atoms weren't shaken in DFT, so any distortion that orders the orbitals at the face may have been missed. In our tests with a U on six faces whose ions have a choice of orbitals, shaking lowered two surface energies, by 12 and 23%.", "The slab is bare and stoichiometric. A learned potential (PET-OMat) chose its cut and starting positions, from which r²SCAN relaxed it, with its middle held. A reconstruction may have been missed.", "The remaining notes are on the crystal's structure and ground state.", "r²SCAN can choose the wrong magnetic order, or give one to a crystal that really has none."], "caution": "Some of these results are doubtful; see the notes after them.", "structure": {"cell": {"a": 3.064, "c": 14.709}, "sites": [["Sc", "3a", 0, 0, 0], ["Cr", "3b", 0, 0, 0.5], ["N", "6c", 0, 0, 0.2449]], "relaxed_in": "r²SCAN", "starting_structure": "a calculated one from the Alexandria database", "slab": {"atoms": 96, "thickness_A": 15.7, "surface_cell": {"a": 6.12, "b": 9.97, "gamma": 90.0}}}, "values": {"surface_energy_J_per_m2": 2.7, "ionisation_energy_eV": 2.13, "electron_affinity_eV": 0.75, "ionisation_energy_hse06_eV": 2.83, "electron_affinity_hse06_eV": 0.36, "gap_at_face_eV": 0.93, "empty_surface_states_below_conduction_bottom_eV": 0.45, "tensile_surface_stress_averaged_over_directions_N_per_m": 0.7, "outer_atoms_move_out_from_slab_middle_A": {"Sc": -0.07}, "moment_within_spheres_of_topmost_atoms_μB": {"Cr": 2.15}, "their_moment_within_spheres_in_the_crystal_μB": {"Cr": 2.31}}, "ground_state": {"method": "r²SCAN", "program": "dft", "energy_above_hull_meV_per_atom": 0, "magnetic_order": "antiferromagnetic"}, "notes_on_the_results": {"notes": ["The lowest of the face's empty states lies only 1.21 eV under the vacuum level, and so may reach well outside the face.", "The cut breaks 19.7 Sc–N (2.18 to 2.21 Å), 19.7 Sc–Sc (3.06 to 3.07 Å) and 13.1 Cr–N (2.11 Å) bonds per nm², besides 19.7 Sc–Cr (3.00 to 3.04 Å) and 6.6 Cr–Cr (3.03 Å) contacts, for the two new faces together.", "Another cut of this face gives 2.92 J/m².", "Another cut of this face gives 2.55 J/m².", "The remaining notes are on the crystal's structure and ground state.", "A non-collinear magnetic order, of which none was calculated, is likely to be lower.", "In its magnetic order, a distortion shifts atoms by up to 0.04 Å, which is averaged out in the structure that is given.", "Without a U, the gap in r²SCAN of a compound with moments on an open d shell can be several times too narrow."]}, "run_times": {"this_property": ["The learned potential PET-OMat, first guess at the structure, which DFT may not use (16 atoms): 10 s on 4 vCPUs (AMD EPYC).", "The learned potential PET-OMat, screening and relaxations of candidate slabs, 4 runs: from 39 s (at most 96 atoms, 1 face) to 2.3 min (at most 96 atoms, 9 faces) on 16 vCPUs, summing to 5.8 min.", "r²SCAN relaxation in a fixed cell, 12 runs (spin-polarised, cell with vacuum): from 53 s (48 atoms, 9 k-points, 5 steps) to 9.6 min (96 atoms, 12 k-points, 6 steps) on 16 vCPUs, summing to 40 min.", "r²SCAN single point, 20 runs (spin-polarised): from 11 s (16 atoms, 195 k-points) to 5.1 min (96 atoms, 18 k-points, cell with vacuum) on 16 vCPUs, summing to 32 min.", "r²SCAN single point (16 atoms, 96 k-points, spin-polarised): 23 s on 4 vCPUs (Intel Xeon).", "r²SCAN single point with band energies, 6 runs (spin-polarised, cell with vacuum): from 2.6 min to 8.5 min (both of those: 96 atoms, 18 k-points, bands at 22 k-points) on 16 vCPUs, summing to 31 min.", "r²SCAN single point with band energies (16 atoms, 48 k-points, bands at 1 k-point, spin-polarised): 13 s on 4 vCPUs (Intel Xeon).", "HSE06 single point with band energies (16 atoms, 48 k-points, bands at 8 k-points, spin-polarised): 85 s on 16 vCPUs (Intel Xeon).", "HSE06 single point, 6 runs (spin-polarised, cell with vacuum): from 1.8 min (48 atoms, 4 k-points) to 13 min (64 atoms, 8 k-points) on 16 vCPUs, summing to 50 min.", "Together these used 43 vCPU-hours.", "These runs were for 6 cuts of its faces together."]}}